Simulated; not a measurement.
{"formula": "ZrGeTe3", "space_group": "Pnma", "property": "effective masses", "method": {"name": "r²SCAN+rVV10 without spin–orbit coupling or phonons, as the bare bands' conductivity masses, averaged over each edge's carriers at 300 K", "program": "The DFT code and BoltzTraP2 26.3.1", "known_error": "In our tests against HSE06 with spin–orbit coupling, r²SCAN's mean masses were 8% off for the electrons of 12 semiconductors and 13% off for the holes of nine, which were mostly too light."}, "notes": ["A carrier's mass is the harmonic mean over directions.", "The distance to the next band is the least at one k-point, among the states within 0.1 eV of the edge.", "Spin–orbit coupling on its heavy atoms can change the masses markedly.", "The remaining notes are on the crystal's structure and ground state.", "The ground state's band edges weren't searched for again with spin–orbit coupling, so its gap with that may be too wide. The ground state's two gaps alone don't show whether spin–orbit coupling has inverted the bands.", "With spin–orbit coupling a gap in r²SCAN+rVV10 is usually too narrow, unless the bands are inverted, so it needn't be nearer the real one than the gap without."], "caution": "Some of these results are doubtful; see the notes after them.", "values": {"electron_mass_mₑ": 0.45, "electron_masses_by_direction_mₑ": {"along b": 0.17, "along c": 2.2, "along a": 3.7}, "electron_density_of_states_mass_mₑ": 1.9, "effective_density_of_conduction_states_at_300_K_per_cm3": 6.6e+19, "conduction_bottom_at": "Γ", "distance_to_the_next_conduction_band_eV": 0.0, "hole_mass_mₑ": 0.74, "hole_masses_by_direction_mₑ": {"along b": 0.46, "along a": 0.97, "along c": 1.2}, "hole_density_of_states_mass_mₑ": 1.3, "effective_density_of_valence_states_at_300_K_per_cm3": 3.6e+19, "valence_top_at": "Γ", "distance_to_the_next_valence_band_eV": 0.0}, "structure": {"cell": {"a": 10.487, "b": 4.021, "c": 15.074}, "sites": [["Zr", "4c", 0.1566, 0.25, 0.0412], ["Ge", "4c", 0.0692, 0.25, 0.6393], ["Te", "4c", 0.0077, 0.25, 0.8802], ["Te", "4c", 0.1697, 0.25, 0.4696], ["Te", "4c", 0.2842, 0.25, 0.2113]], "relaxed_in": "r²SCAN+rVV10", "starting_structure": "a calculated one from the Alexandria database"}, "ground_state": {"method": "r²SCAN+rVV10", "program": "dft", "energy_above_hull_meV_per_atom": 57, "magnetic_order": "none"}, "notes_on_the_results": {"notes": ["Spin–orbit coupling may invert these bands, which would make these masses false.", "The remaining notes are on the crystal's structure and ground state.", "In r²SCAN+rVV10, a gap as narrow as this crystal's is often half the real one, or less."]}, "run_times": {"this_property": ["r²SCAN+rVV10 single point with band energies, 6 runs (20 atoms, 32 k-points): from 17 s (bands at 24 k-points) to 77 s (bands at 320 k-points) on 16 vCPUs (AMD EPYC), summing to 5.2 min.", "BoltzTraP2, band interpolation and Boltzmann transport (20 atoms, 8 bands, 516 irreducible k-points): 8 s on 4 vCPUs (AMD EPYC).", "Together these used 84 vCPU-minutes."]}}